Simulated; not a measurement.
{"formula": "BaSr2As2", "space_group": "P-3m1", "property": "point defect", "of": {"defect": "Ba vacancy"}, "method": {"name": "r²SCAN+rVV10 supercell at one k-point, searched from several starting structures in PBEsol, corrected for its size, and set against HSE06's band edges", "program": "VASP 6.6.1, with our DFT code for the band edges and the permittivity, and pydefect 0.10.1 for the correction"}, "notes": ["Charges from +2 to −2 were calculated, in a supercell of 50 atoms whose images lie 11.9 Å apart. There, at one mean-value k-point, away from Γ, VASP relaxed five defect structures with PBEsol, and then, with r²SCAN+rVV10, the best at each charge that the defect held. A relaxation stops, often at its first step in the second functional, once it is predicted to gain under 4 meV more in the first or 8 meV in the second, and that gain is counted. One that runs out of steps may have up to 50 meV left. The size correction (after Kumagai and Oba) uses a static permittivity of 13.6 to 15.8 by axis.", "The remaining notes are on the crystal's structure and ground state.", "The gap in r²SCAN+rVV10 is typically 20 to 30% too narrow, by our tests."], "caution": "Some of these results are doubtful; see the notes after them.", "structure": {"cell": {"a": 5.116, "c": 7.905}, "sites": [["Ba", "1a", 0, 0, 0], ["Sr", "2d", "1/3", "2/3", 0.3496], ["As", "2d", "1/3", "2/3", 0.7591]], "relaxed_in": "r²SCAN+rVV10", "starting_structure": "a calculated one from the Alexandria database"}, "values": {"stable_charges": null, "transition_levels": null, "formation_energy_with_fermi_level_at_valence_band_top_eV": null, "formation_energy_with_fermi_level_in_mid_gap_eV": null}, "ground_state": {"method": "r²SCAN+rVV10", "program": "our DFT code", "energy_above_hull_meV_per_atom": 2, "magnetic_order": "none"}, "notes_on_the_results": {"notes": ["The band edges are HSE06's, by our DFT code, 2.0 eV apart. Aligned by the mean electrostatic potential, HSE06's valence-band top lies 0.21 eV below r²SCAN+rVV10's, and its conduction-band bottom 0.15 eV above r²SCAN+rVV10's, whose gap is 1.67 eV with the supercell's settings. Unless it is said below, a deep level stays put while those edges move, so its depth changes by that edge's shift.", "The defect's levels aren't settled, since at a charge of 0 and −2 the whole cell rearranged. Started from the same rearrangement, the perfect supercell gains nothing that matters in PBEsol, so the rearrangement is the defect's own, and reaches too far for this cell.", "These further numbers aren't settled. A state at a charge of −2 isn't counted, since the whole cell rearranged. r²SCAN+rVV10 has only that state, and so no level. The formation energy in mid-gap is then 1.81 eV, under the conditions of growth that favour the defect most."], "on_the_method": {"known_error": "This sort of defect wasn't checked systematically, but donors' levels deeper than 0.1 eV were 0.4 eV from measured ones on average, and anion vacancies' 0.6 eV; formation energies were 0.5 eV off for Schottky and Frenkel pairs, nearly all in halides, and a like calculation of neutral oxygen vacancies was 0.8 eV off."}}, "run_times": {"this_property": ["Our DFT code, r²SCAN single point, 2 runs (5 atoms): 7 s (75 k-points) and 9 s (288 k-points) on 4 vCPUs (AMD EPYC).", "Our DFT code, r²SCAN single point with band energies, 4 runs (5 atoms, 75 k-points): from 8 s (bands at 21 k-points) to 12 s (bands at 61 k-points) on 4 vCPUs (AMD EPYC), summing to 38 s.", "Our DFT code, HSE06 single point with band energies (5 atoms, 75 k-points, bands at 3 k-points): 32 s on 16 vCPUs (AMD EPYC).", "Our DFT code, r²SCAN single point with band energies (5 atoms, 144 k-points, bands at 4 k-points): 6 s on 4 vCPUs (AMD EPYC).", "Our DFT code, r²SCAN DFPT Γ-point phonons, permittivity and Born charges with their ground state (5 atoms, 108 k-points, further k-points of its own for the field's response): 24 s on 16 vCPUs (AMD EPYC).", "pydefect, finite-size charge corrections, 3 runs: 2 to 3 s each on 4 vCPUs (Intel Xeon), summing to 8 s.", "Its runs, timed or not, include those on the perfect crystal, and any on an element, but not those behind its hull of competing phases."]}}